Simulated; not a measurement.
{"formula": "AgGaSe2", "space_group": "I-42d", "property": "point defect", "of": {"defect": "interstitial H"}, "method": {"name": "HSE06 supercell at one k-point, with the atoms held where r²SCAN left them after a search in PBEsol, and corrected for its size", "program": "VASP 6.6.1, with our DFT code for the band gap and the permittivities, and pydefect 0.10.1 for the correction", "known_error": "Hydrogen's levels were 0.09 eV from measured ones on average in eight semiconductors."}, "notes": ["Charges from +1 to −1 were calculated, in a supercell of 48 atoms whose images lie 11.0 Å apart. There, at one mean-value k-point, away from Γ, VASP relaxed eleven defect structures with PBEsol, and then, with r²SCAN, the best at each charge that the defect held. A relaxation stops, often at its first step in the second functional, once it is predicted to gain under 4 meV more in the first or 8 meV in the second, and that gain is counted. One that runs out of steps may have up to 50 meV left. The size correction (after Kumagai and Oba) uses a static permittivity of 10.6.", "Only its likeliest places were calculated, so a lower one may have been missed. Only the nearest neighbours are listed, so longer bonds may be left out.", "The remaining notes are on the crystal's structure and ground state.", "r²SCAN puts Cu's and Ag's filled d levels too high, so such a compound's gap is typically 0.6 to 1.1 eV too narrow, and can close."], "caution": "Some of these results are doubtful; see the notes after them.", "structure": {"cell": {"a": 6.016, "c": 10.995}, "sites": [["Ag", "4a", 0, 0, 0], ["Ga", "4b", 0, 0, 0.5], ["Se", "8d", 0.2823, 0.25, 0.125]], "relaxed_in": "r²SCAN", "starting_structure": "a measured one from the Crystallography Open Database"}, "values": {"host_band_gap_eV": 1.4, "stable_charges": [1, -1], "further_charges_may_be_stable": true, "transition_levels": [{"charges": "+1/-1", "above_valence_band_eV": 1.36, "below_conduction_band_eV": 0.04}]}, "ground_state": {"method": "r²SCAN", "program": "our DFT code", "energy_above_hull_meV_per_atom": 0, "magnetic_order": "none"}, "notes_on_the_results": {"notes": ["VASP then ran HSE06 on three of the defect's structures and on the perfect cell, with the atoms held. Those are the states that were stable in r²SCAN or might become so, and the hybrid hasn't tested any other charge. The valence-band top is the perfect cell's highest level, moved by r²SCAN's step from its k-point to the true top, and the gap of 1.4 eV is HSE06's by our DFT code.", "As the Fermi level rises through the gap, the defect's charge goes from +1 to −1. (+1/−1) lies 1.36 eV above the valence-band top and 0.04 eV below the conduction-band bottom. It takes more than one electron at once, but there the charge 0 lies 0.02 eV higher by a hydrogen-like estimate, so near that a negative U isn't shown.", "Counting from the valence-band top, the study from r²SCAN's energies, in the same gap, has (+1/−1) at 1.23 eV.", "At a charge of +1, it has 1 Se at 1.52 Å. At a charge of −1, it has 1 Ga at 1.59 Å, and one Ga atom has moved 1.0 Å towards it.", "The level (+1/−1) lies so near the conduction-band bottom that the charge −1 may not be stable."]}, "run_times": {"this_property": ["Our DFT code, r²SCAN single point (8 atoms, 75 k-points): 5 s on 4 vCPUs (Intel Xeon 6975P-C).", "Our DFT code, HSE06 single point with band energies (8 atoms, 75 k-points, bands at 2 k-points): 47 s on 16 vCPUs (AMD EPYC).", "Our DFT code, r²SCAN single point with band energies (8 atoms, 5×5×5 k-mesh, bands at 4 k-points): 12 s on 4 vCPUs (AMD EPYC).", "Our DFT code, r²SCAN DFPT Γ-point phonons, permittivity and Born charges with their ground state (8 atoms, 5×5×5 k-mesh, 5×5×5 k-mesh for the density and further k-points of its own for the field's response): 45 s on 16 vCPUs (AMD EPYC).", "pydefect, finite-size charge corrections, 13 runs: 1 to 3 s each on 4 vCPUs, summing to 28 s.", "Its runs, timed or not, include those on the perfect crystal, and the semilocal search for the defect's structures."]}}